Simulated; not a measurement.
{"formula": "Pd3ZnSb", "space_group": "P2_1/m", "property": "relaxed structure and formation energy", "method": {"name": "r²SCAN", "program": "dft", "known_error": "On compounds other than oxides and halides in our tests, it missed measured formation enthalpies by 0.06 eV per atom and volumes by 1.6% on average. Its competing phases and elements may have used any of our builds. Put on one zero, their energies agreed within 0.13 meV per atom in nine of ten, but about one magnetic run in fifty ended in another state."}, "notes": ["A learned potential took the relaxation's first steps, and DFT finished it. No distortion of lower symmetry was looked for, except any that an order of spins or orbitals brings, so the crystal may be unstable against one.", "The values with spin–orbit coupling rest on a further run, with no atom moved. All the others leave it out.", "The hull is built from a list of measured and predicted phases of these elements, in the same method. Most of those were relaxed by a learned potential and then loosely by DFT, which in a few left the potential's cell as it was.", "In our tests the cohesive energies of 22 transition metals missed by 0.4 eV per atom on average, and a compound carries its elements' errors in proportion.", "The states at the Fermi level are averaged over about 0.1 eV.", "A label such as Pd1 counts that element's sites, in the structure's order.", "The formation energy is relative to fcc Pd (ferromagnetic in r²SCAN, unlike the real metal; the moments lower that metal by about 10 meV per Pd atom), hcp Zn and rhombohedral Sb.", "Our list of phases has no other structure of this formula, so none was compared."], "structure": {"cell": {"a": 5.399, "b": 4.346, "c": 7.262, "beta": 110.04}, "sites": [["Pd", "2e", -0.0027, 0.25, 0.2767], ["Pd", "2e", 0.3981, 0.25, 0.092], ["Pd", "2e", 0.6792, 0.25, 0.523], ["Zn", "2e", 0.8796, 0.25, 0.9007], ["Sb", "2e", 0.2991, 0.25, 0.6947]], "relaxed_in": "r²SCAN", "before_relaxation": {"source": "a calculated one from the Alexandria database", "space_group": "P2_1/m", "cell": {"a": 5.378, "b": 4.399, "c": 7.373, "beta": 109.88}, "sites": [["Pd", "2e", 0.0017, 0.25, 0.275], ["Pd", "2e", 0.4065, 0.25, 0.0927], ["Pd", "2e", 0.6812, 0.25, 0.5226], ["Zn", "2e", 0.876, 0.25, 0.9012], ["Sb", "2e", 0.2922, 0.25, 0.6921]]}}, "values": {"formation_energy_eV_per_atom": -0.43, "energy_above_hull_meV_per_atom": 77, "cohesive_energy_eV_per_atom": 3.69, "band_gap_eV": 0.0, "states_at_fermi_level_per_eV_per_atom": 0.38, "unenhanced_sommerfeld_coefficient_mJ_per_K2_per_mol_of_atoms": 0.89, "density_g_per_cm3": 10.51, "volume_Å3_per_atom": 16.01, "magnetic_order": "none", "formation_energy_with_spin_orbit_eV_per_atom": -0.422, "band_gap_with_spin_orbit_eV": 0.0, "states_at_fermi_level_with_spin_orbit_per_eV_per_atom": 0.38, "dimensions_of_bonding": 3, "is_polar": false, "nearest_neighbours_Å": {"Pd–Zn": 2.58, "Pd–Sb": 2.71}, "neighbours": {"Pd1": "3 Zn (1 at 2.58 and 2 at 2.72 Å), 3 Sb (2 at 2.75 and 1 at 2.91 Å) and 5 Pd at 2.85 to 3.05 Å", "Pd2": "3 Zn (2 at 2.65 and 1 at 2.67 Å), 3 Sb (1 at 2.75 and 2 at 2.84 Å) and 5 Pd at 2.91 to 3.05 Å", "Pd3": "1 Zn at 2.58 Å, 4 Sb (2 at 2.71, 1 at 2.74 and 1 at 3.15 Å) and 6 Pd (4 at 2.85, 1 at 2.87 and 1 at 2.97 Å)", "Zn": "7 Pd at 2.58 to 2.72 Å, 2 Zn at 2.68 Å and 2 Sb at 2.97 and 3.11 Å", "Sb": "10 Pd at 2.71 to 3.15 Å and 2 Zn at 2.97 and 3.11 Å [distorted anticuboctahedron]"}, "lowest_mixture_of_other_formulas": [{"formula": "Pd2Sb", "space_group": "Cmc2_1", "share_of_atoms": 0.6, "formation_energy_eV_per_atom": -0.446, "structure_is_from": "the Materials Project"}, {"formula": "PdZn", "space_group": "P4/mmm", "share_of_atoms": 0.4, "formation_energy_eV_per_atom": -0.596, "structure_is_from": "the Materials Project"}], "energy_above_that_mixture_meV_per_atom": 77}, "notes_on_the_results": {"notes": ["No lower state came from starting with parallel spins."]}, "run_times": {"relaxation_and_ground_state": ["The learned potential PET-MAD, first guess at the structure, which DFT may not use (10 atoms): 13 s on 4 vCPUs (AMD EPYC).", "r²SCAN single point, 2 runs (10 atoms): 19 s (210 k-points, light settings) and 23 s (72 k-points, spin-polarised) on 4 vCPUs (Intel Xeon).", "r²SCAN single point, 3 runs (10 atoms): from 11 s to 11 s (both of those: 210 k-points, spin-polarised, light settings) on 16 vCPUs (Intel Xeon), summing to 33 s.", "r²SCAN relaxation, 2 runs (10 atoms): 20 s (240 k-points, 8 steps) and 29 s (560 k-points, 4 steps) on 16 vCPUs (Intel Xeon).", "r²SCAN single point with band energies (10 atoms, 270 k-points, bands at 384 k-points): 32 s on 16 vCPUs (Intel Xeon).", "r²SCAN single point with density of states (10 atoms, 120 k-points, 960-point k-mesh for the density of states): 8 s on 16 vCPUs (AMD EPYC).", "r²SCAN+SOC single point with density of states (10 atoms, 120 k-points, 960-point k-mesh for the density of states): 47 s on 16 vCPUs (Intel Xeon).", "Together these used 49 vCPU-minutes."]}}